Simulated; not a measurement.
{"formula": "BaAuZn2Ge", "space_group": "I4mm", "property": "electron–phonon coupling and superconductivity", "method": {"name": "Harmonic phonons and their coupling to the electrons by linear response in r²SCAN, without spin–orbit coupling, and then the isotropic Eliashberg equations, with an assumed μ* of 0.13, the conventional value (arXiv:cond-mat/9604124), which we take at the phonons' root mean square energy", "program": "dft", "known_error": "In our tests on 39 superconductors it gave 0.3 to 5.5 times the measured transition temperature, and typically 1.3 times, on 20 its λ was typically 1.5 times the value inferred from experiment, and a few metals that hardly superconduct, or don't, got transitions of up to 12 K."}, "notes": ["The mesh of phonons stands for a supercell 13 Å wide. The electrons' smearing of 0.4 eV, with which the phonons were calculated, can hide a weak charge-density wave. For the sums over the Fermi surface, the phonons and their coupling were interpolated onto a much denser mesh.", "Spin–orbit coupling is left out, which may matter with Au.", "Our own script gets the gap at 0 K, which is Δ and not 2Δ, from the isotropic transition by Mitrović's fit, the coherence length from that gap, and the penetration depth from λ and the plasma energy, as means over directions for a crystal without defects."], "caution": "Some of these results are doubtful; see the notes after them.", "values": {"electron_phonon_coupling_lambda": 0.47, "lambda_by_the_element_that_moves": {"Ba": 0.1, "Au": 0.13, "Zn": 0.17, "Ge": 0.07}, "three_lowest_branches_share_of_lambda_percent": 48, "most_strongly_coupled_share_of_the_zone_that_gives_half_of_lambda_percent": 41, "superconducting_temperature_K": 0.48, "superconducting_temperature_at_other_mu_star_K": {"0.10": 0.88, "0.16": 0.22}, "superconducting_temperature_anisotropic_K": 0.51, "superconducting_temperature_by_mcmillans_formula_K": 0.56, "superconducting_temperature_by_allen_and_dynes_formula_K": 0.57, "superconducting_gap_meV": 0.073, "london_penetration_depth_nm": 49, "coherence_length_nm": 1500, "sommerfeld_coefficient_with_phonon_enhancement_mJ_per_K2_per_mol_of_formula_units": 5.7, "states_of_both_spins_at_fermi_level_per_eV_per_atom": 0.33, "plasma_energy_eV": 4.9, "root_mean_square_fermi_speed_1e6_m_per_s": 0.78, "coupling_weighted_logarithmic_mean_phonon_energy_meV": 8.8, "coupling_weighted_root_mean_square_phonon_energy_meV": 11, "lambda_times_mean_square_phonon_energy_meV2": 59, "phonon_energy_below_which_half_of_lambda_lies_meV": 8.4, "highest_phonon_energy_meV": 23}, "structure": {"cell": {"a": 4.441, "c": 11.172}, "sites": [["Ba", "2a", 0, 0, 0], ["Au", "2a", 0, 0, 0.375], ["Zn", "4b", 0, 0.5, 0.2447], ["Ge", "2a", 0, 0, 0.6216]], "relaxed_in": "r²SCAN", "starting_structure": "a calculated one from the Open Quantum Materials Database"}, "ground_state": {"method": "r²SCAN", "program": "dft", "energy_above_hull_meV_per_atom": 6, "magnetic_order": "none"}, "notes_on_the_results": {"notes": ["The anisotropic transition temperature is from equations that let the gap vary over the Fermi surface, and follow the density of states away from the Fermi level. At a quarter of that temperature, the middle 90% of the states at the Fermi level have gaps of 0.060 to 0.087 meV, a spread of 36% of their mean. With a transition under 1 K, that spread is unsure, and isn't among the values.", "With an eighth of the points on the mesh for the Fermi surface, λ comes out within 1%, and the transition within 0.1 K. The full mesh's density of states is within 3% of the converged one. The phonons' own mesh wasn't refined. At q = (0.5, 0, 0.5) in the reciprocal axes of the cell that is given, where a distortion would double the primitive cell, the phonons are merely interpolated, so an instability there could be missed."]}, "run_times": {"this_property": ["r²SCAN single point, 2 runs (5 atoms): 3 s (75 k-points) and 7 s (864 k-points) on 4 vCPUs.", "r²SCAN relaxation, 2 runs (5 atoms, 5 steps): 16 s (400 k-points) and 32 s (864 k-points) on 4 vCPUs (Intel Xeon).", "r²SCAN DFPT electron–phonon coupling with its ground state, Boltzmann resistivity and Eliashberg equations (5 atoms, 432 k-points, 16-point q-mesh, 8,192-point fine k- and q-mesh): 30 min on 60 vCPUs (Intel Xeon).", "Together these used 30 vCPU-hours."]}}